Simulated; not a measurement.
{"formula": "Gd2(C2O4)(HPO3)2·4H2O", "space_group": "P-1", "property": "Bader charges", "method": {"name": "r²SCAN, with Bader's analysis of the density", "program": "our DFT code", "known_error": "In our tests on over 100 crystals, our DFT code's and VASP's mean charges of an element differed by 0.01 e in the median, and by about 0.3 e at most, in perchlorates, where our DFT code's match a calculation with all the electrons."}, "notes": ["Sites are numbered by element in the order of the structure's list, and are given only where an element's atoms differ by 0.05 e or more.", "A Bader charge is not an oxidation state: in a salt it's usually smaller, and in an alloy it also counts how the atoms share the space.", "Our own script averages the atoms' charges, and gives any maximum of the density on a bond between two like atoms of a non-metal or metalloid to those atoms.", "The remaining notes are on the crystal's structure and ground state.", "The gap in r²SCAN is typically 20 to 30% too narrow, by our tests.", "r²SCAN can choose the wrong magnetic order, or give one to a crystal that really has none."], "caution": "The crystal's structure or ground state is in some doubt; see the notes after the results.", "structure": {"cell": {"a": 6.531, "b": 6.924, "c": 7.572, "alpha": 110.36, "beta": 94.65, "gamma": 90.61}, "sites": [["Gd", "2i", 0.1273, 0.223, 0.4349], ["H", "2i", 0.1699, 0.5172, 0.8251], ["H", "2i", 0.281, 0.3264, 0.86], ["H", "2i", 0.3887, 0.7119, 0.2992], ["H", "2i", 0.5519, 0.1563, 0.9348], ["H", "2i", 0.5378, 0.7628, 0.8717], ["C", "2i", 0.0664, 0.9096, 0.0011], ["P", "2i", 0.3306, 0.7474, 0.4808], ["O", "2i", 0.0605, 0.7582, 0.8492], ["O", "2i", 0.1702, 0.9276, 0.1524], ["O", "2i", 0.1805, 0.5709, 0.4701], ["O", "2i", 0.2011, 0.9412, 0.5379], ["O", "2i", 0.2025, 0.3724, 0.7666], ["O", "2i", 0.4308, 0.2163, 0.9951], ["O", "2i", 0.4745, 0.2329, 0.3899]], "relaxed_in": "r²SCAN", "starting_structure": "a measured one from the Crystallography Open Database"}, "values": {"mean_charges_e": {"Gd": 2.31, "H": 0.39, "C": 1.76, "P": 3.67, "O": -1.38}, "charges_of_unlike_sites_e": {"H1": 0.64, "H2": 0.66, "H3": -0.58, "H4": 0.61, "H5": 0.62, "O1": -1.28, "O2": -1.27, "O3": -1.54, "O4": -1.54, "O5": -1.29, "O6": -1.23, "O7": -1.54}, "mean_basin_volumes_Å3": {"Gd": 14.0, "H": 3.5, "C": 4.8, "P": 3.7, "O": 16.7}}, "ground_state": {"method": "r²SCAN", "program": "our DFT code", "energy_above_hull_meV_per_atom": 110, "magnetic_order": "antiferromagnetic", "kind_of_order_is_decided_in_this_method": false}, "notes_on_the_results": {"notes": ["The remaining notes are on the crystal's structure and ground state.", "The magnetic order is undecided, since the lowest states are too close to rank with confidence."]}, "run_times": {"this_property": ["Our DFT code, r²SCAN single point with Bader charges (30 atoms, 120 k-points, spin-polarised): 2.3 min on 16 vCPUs (AMD EPYC)."]}}